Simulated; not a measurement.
{"formula": "Sr2MgSb2", "space_group": "Cmc2_1", "property": "point defect", "of": {"defect": "interstitial Sr"}, "method": {"name": "r²SCAN+rVV10 supercell at one k-point, searched from several starting structures in PBEsol, corrected for its size, and set against HSE06's band edges", "program": "VASP 6.6.1, with our DFT code for the band edges and the permittivity, and pydefect 0.10.1 for the correction"}, "notes": ["Charges from +2 to −4 were calculated, in a supercell of 50 atoms whose images lie 12.2 Å apart. There, at one mean-value k-point, away from Γ, VASP relaxed 17 defect structures with PBEsol, and then, with r²SCAN+rVV10, the best at each charge that the defect held. A relaxation stops, often at its first step in the second functional, once it is predicted to gain under 4 meV more in the first or 8 meV in the second, and that gain is counted. One that runs out of steps may have up to 50 meV left. The size correction (after Kumagai and Oba) uses a static permittivity of 13.9 to 14.4 by axis.", "Only its likeliest places were calculated, so a lower one may have been missed. Only the nearest neighbours are listed, so longer bonds may be left out.", "The remaining notes are on the crystal's structure and ground state.", "Without spin–orbit coupling, a narrow gap in r²SCAN+rVV10 of a compound of Sb, Te, Hg or Tl can be too wide as well as too narrow.", "With spin–orbit coupling a gap in r²SCAN+rVV10 is usually too narrow, so it needn't be nearer the real one than the gap without."], "caution": "Some of these results are doubtful; see the notes after them.", "values": {"host_band_gap_eV": 1.36, "stable_charges": [2, 1, 0], "transition_levels": [{"charges": "+2/+1", "above_valence_band_eV": 1.28, "below_conduction_band_eV": 0.08, "kind": "shallow donor"}, {"charges": "+1/0", "above_valence_band_eV": 1.34, "below_conduction_band_eV": 0.02, "kind": "shallow donor"}], "formation_energy_with_fermi_level_at_valence_band_top_eV": {"+2": -0.64, "+1": 0.64, "0": 1.98}, "formation_energy_with_fermi_level_in_mid_gap_eV": 0.73, "growth_for_these_energies": {"favours_the_defect": "most", "chemical_potentials_from_elements_at_0_K_eV": {"Sr": -0.68}, "in_equilibrium_with": ["elemental Mg", "solid Sr₅Sb₃ from the Materials Project"]}, "opposite_growth": {"chemical_potentials_from_elements_at_0_K_eV": {"Sr": -1.85}, "in_equilibrium_with": ["solid SrMg₂Sb₂ from the Materials Project", "solid Sr₅Sb₄ (structure by analogy)"], "adds_to_formation_energy_eV": 1.17}}, "structure": {"cell": {"a": 4.766, "b": 17.834, "c": 7.938}, "sites": [["Sr", "4a", 0, 0.0293, 0], ["Sr", "4a", 0, 0.2027, 0.3264], ["Mg", "4a", 0, 0.4051, 0.1545], ["Sb", "4a", 0, 0.1713, 0.7423], ["Sb", "4a", 0, 0.4364, 0.7891]], "relaxed_in": "r²SCAN+rVV10", "starting_structure": "a calculated one, made by putting other elements into a structure from the Materials Project or the Crystallography Open Database and relaxing it with the learned potential PET-OMat"}, "ground_state": {"method": "r²SCAN+rVV10", "program": "our DFT code", "energy_above_hull_meV_per_atom": 0, "magnetic_order": "none"}, "notes_on_the_results": {"notes": ["Aligned by the mean electrostatic potential, HSE06's valence-band top lies 0.17 eV below r²SCAN+rVV10's, and its conduction-band bottom 0.05 eV above r²SCAN+rVV10's, whose gap is 1.15 eV with the supercell's settings. These values leave out spin–orbit coupling, which narrows the ground state's gap by 0.16 eV. Unless it is said below, a deep level stays put while those edges move, so its depth changes by that edge's shift.", "The level (+2/+1) is shallow: no deeper state of its electron was found by a search that began in PBEsol, and a hydrogen-like model with a calculated band mass of 0.31 free-electron masses binds it by roughly 0.084 eV. The level (+1/0) is shallow: no deeper state of its electron was found by a search that began in PBEsol, and a hydrogen-like model with a calculated band mass of 0.31 free-electron masses binds it by roughly 0.021 eV.", "At a charge of +2, it has 4 Sb at 3.16 to 3.29 Å, 2 Sr at 3.45 to 3.85 Å and 1 Mg at 3.54 Å, and one Sr atom has moved 1.4 Å away from it.", "From its element at 0 K, whatever else that would form, it costs 0.68 eV less.", "With the Fermi level at the valence-band top, the formation energy is 4.20 eV at a charge of −1, 6.01 eV at −2, 8.13 eV at −3 and 10.47 eV at −4. By these runs those charges are never stable, and in a larger cell the defect may not keep them.", "With the Fermi level less than 0.32 eV above the valence-band top its energy is below zero, so it would form until it had pushed the Fermi level back."], "on_the_method": {"known_error": "This sort of defect wasn't checked systematically, but donors' levels deeper than 0.1 eV were 0.4 eV from measured ones on average, and anion vacancies' 0.6 eV; formation energies were 0.5 eV off for Schottky and Frenkel pairs, nearly all in halides, and a like calculation of neutral oxygen vacancies was 0.8 eV off."}}, "run_times": {"this_property": ["Our DFT code, r²SCAN single point, 2 runs (10 atoms): 13 s (36 k-points) and 25 s (144 k-points) on 4 vCPUs (AMD EPYC).", "Our DFT code, r²SCAN single point with band energies, 3 runs (10 atoms, 36 k-points): from 17 s (bands at 11 k-points) to 43 s (bands at 62 k-points) on 4 vCPUs (AMD EPYC), summing to 80 s.", "Our DFT code, HSE06 single point with band energies (10 atoms, 48 k-points, bands at 2 k-points): 97 s on 16 vCPUs (Intel Xeon).", "Our DFT code, r²SCAN single point with band energies (10 atoms, 72 k-points, bands at 4 k-points): 14 s on 4 vCPUs (Intel Xeon).", "Our DFT code, r²SCAN DFPT Γ-point phonons, permittivity and Born charges with their ground state (10 atoms, 80 k-points, 270-point k-mesh for the density and further k-points of its own for the field's response): 3.3 min on 16 vCPUs (Intel Xeon).", "pydefect, finite-size charge corrections, 20 runs: 2 to 4 s each on 4 vCPUs, summing to 61 s.", "Its runs, timed or not, include those on the perfect crystal, and any on an element, but not those behind its hull of competing phases."]}}